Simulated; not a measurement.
{"formula": "Ca2Bi2Se5", "space_group": "P-3m1", "property": "point defect", "of": {"defect": "Bi on Se's site", "site": ["Se", "2d", "1/3", "2/3", 0.4147]}, "method": {"name": "HSE06 supercell at one k-point, with the atoms held where r²SCAN+rVV10 left them after a search in PBEsol, and corrected for its size", "program": "VASP 6.6.1, with our DFT code for the band gap and the permittivities, and pydefect 0.10.1 for the correction"}, "notes": ["Charges from +3 to −1 were calculated, in a supercell of 63 atoms whose images lie 11.0 Å apart. There, at one mean-value k-point, away from Γ, VASP relaxed 20 defect structures with PBEsol, and then, with r²SCAN+rVV10, the best at each charge that the defect held. A relaxation stops, often at its first step in the second functional, once it is predicted to gain under 4 meV more in the first or 8 meV in the second, and that gain is counted. One that runs out of steps may have up to 50 meV left. The size correction (after Kumagai and Oba) uses a static permittivity of 12 to 37 by axis. Of three sites it is on the one that is lowest at a charge of −1, by 1.33 and 2.39 eV in PBEsol. Its other charges were started only there, and on another site its levels may differ.", "Only the nearest neighbours are listed, so longer bonds may be left out.", "The remaining notes are on the crystal's structure and ground state.", "The ground state's two gaps alone don't show whether spin–orbit coupling has inverted the bands.", "Without spin–orbit coupling, the gap in r²SCAN+rVV10 of a compound of Pb, Bi or Po can be far wider than the real one, as it is in PbTe and Bi₂Te₃.", "With spin–orbit coupling a gap in r²SCAN+rVV10 is usually too narrow, unless the bands are inverted, so it needn't be nearer the real one than the gap without."], "values": {"host_band_gap_eV": 1.44, "stable_charges": [3, -1], "transition_levels": [{"charges": "+3/-1", "above_valence_band_eV": 0.59, "below_conduction_band_eV": 0.85}]}, "structure": {"cell": {"a": 4.163, "c": 16.638}, "sites": [["Ca", "2d", "1/3", "2/3", 0.1027], ["Bi", "2c", 0, 0, 0.3227], ["Se", "1a", 0, 0, 0], ["Se", "2d", "1/3", "2/3", 0.4147], ["Se", "2d", "1/3", "2/3", 0.7955]], "relaxed_in": "r²SCAN+rVV10", "starting_structure": "a calculated one, made by putting other elements into a structure from the Materials Project or the Crystallography Open Database and relaxing it with the learned potential PET-OMat"}, "ground_state": {"method": "r²SCAN+rVV10", "program": "our DFT code", "energy_above_hull_meV_per_atom": 15, "magnetic_order": "none"}, "notes_on_the_results": {"notes": ["VASP then ran HSE06 on five of the defect's structures and on the perfect cell, with the atoms held. Those are the states that were stable in r²SCAN or might become so, and the hybrid hasn't tested any other charge. The valence-band top is the perfect cell's highest level, moved by r²SCAN's step from its k-point to the true top, and the gap of 1.4 eV is HSE06's by our DFT code. These values leave out spin–orbit coupling, which narrows the ground state's gap by 0.69 eV.", "As the Fermi level rises through the gap, the defect's charge goes from +3 to −1. (+3/−1) lies 0.59 eV above the valence-band top and 0.85 eV below the conduction-band bottom. It takes more than one electron at once (negative U), and there the charge +2 lies 0.29 eV higher, +1 lies 0.12 eV higher and 0 lies 0.16 eV higher.", "Counting from the valence-band top, the study from r²SCAN+rVV10's energies, in the same gap, has (+3/−1) at 0.51 eV.", "At a charge of −1, it has 3 Bi at 3.04 Å and 3 Se at 3.39 to 3.43 Å, where Se had 3 Bi at 2.85 Å, and lies 0.5 Å off the site. At a charge of +3, it has 3 Se at 2.76 to 3.32 Å and 1 Bi at 3.19 Å, where Se had 3 Bi at 2.85 Å (of which 2 Bi are now 3.79 to 3.93 Å away), and lies 1.1 Å off the site."], "on_the_method": {"known_error": "This sort of defect wasn't checked systematically, but donors' levels deeper than 0.1 eV were 0.3 eV from measured ones on average, and anion vacancies' 0.5 eV."}}, "run_times": {"this_property": ["Our DFT code, r²SCAN single point, 2 runs (9 atoms): 6 s (36 k-points) and 13 s (225 k-points) on 4 vCPUs (AMD EPYC).", "Our DFT code, r²SCAN single point with band energies, 2 runs (9 atoms, 36 k-points): 7 s (bands at 5 k-points) and 18 s (bands at 59 k-points) on 4 vCPUs (AMD EPYC).", "Our DFT code, HSE06 single point (9 atoms, 98 k-points): 47 s on 16 vCPUs (AMD EPYC).", "Our DFT code, r²SCAN single point with band energies (9 atoms, 98 k-points, bands at 4 k-points): 9 s on 4 vCPUs (AMD EPYC).", "Our DFT code, r²SCAN DFPT Γ-point phonons, permittivity and Born charges with their ground state (9 atoms, 144 k-points, further k-points of its own for the field's response): 55 s on 16 vCPUs (AMD EPYC).", "pydefect, finite-size charge corrections, 25 runs: 2 to 4 s each on 4 vCPUs (AMD EPYC), summing to 71 s.", "Its runs, timed or not, include those on the perfect crystal, and the semilocal search for the defect's structures."]}}